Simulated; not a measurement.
{"formula": "Mg2RhAl6", "space_group": "P-3m1", "property": "orbital make-up of the electronic states", "method": {"name": "r²SCAN, with Löwdin's projections of the states", "program": "our DFT code", "known_error": "In our tests on 61 crystals, our DFT code and VASP agreed within 0.05 eV on a centre and 1 point on a share nine times in ten, but another choice of orbitals often changes a share by 10 to 60% of itself, and typically moves a centre by 0.1 eV, or by 0.3 for an early metal's d and 0.7 for a metal's p."}, "notes": ["Our DFT code projects the states on free atoms' orbitals, made orthogonal by Löwdin's method, and our own script averages over energy, so counts and shares are approximate.", "A shell's centre is the mean energy of the middle 80% of its filled states, over all its element's atoms, and its marks are the means around their 10% and 90% points. Its count includes its share of the bonds, so a formally empty shell has one too.", "Energies are from the Fermi level, and states are counted down to −12 eV, or −17 for Al 3p. A shell may have gaps between its marks, so its centre is a mean and needn't be a level. Weight in a distant band can pull a mark far out, and the centre too.", "Densities of states are of both spins, and are converged to about 5%, except beside narrow peaks and in dips. Those at the Fermi level are averaged over about 0.1 eV, so beside a steep edge they take in its tail.", "The rest of the states lies in shells that aren't named, such as most elements' outer s, or in no orbital, as between the atoms. Most metals' empty p shells aren't projected on, so their neighbours' counts and shares take in part of that weight."], "structure": {"cell": {"a": 5.379, "c": 6.275}, "sites": [["Mg", "2d", "1/3", "2/3", 0.0807], ["Rh", "1a", 0, 0, 0], ["Al", "6i", 0.1669, 0.8331, 0.6758]], "relaxed_in": "r²SCAN", "starting_structure": "a calculated one from the Alexandria database"}, "values": {"filled_shells": {"Rh 4d": {"electrons_per_atom": 8.6, "centre_eV": -3.07, "lower_mark_eV": -4.7, "upper_mark_eV": -1.5}, "Al 3p": {"electrons_per_atom": 2.4, "centre_eV": -3.76, "lower_mark_eV": -7.8, "upper_mark_eV": -0.8}}, "states_at_the_fermi_level_per_eV_per_atom": 0.32, "mean_states_per_eV_per_atom_in_ranges_from_the_fermi_level": {"−1.5 to 0 eV": 0.36, "−0.3 to 0 eV": 0.3, "0 to 0.3 eV": 0.31, "0 to 1.5 eV": 0.37}, "shares_at_the_fermi_level_percent": {"Al 3p": 53, "Rh 4d": 12, "the rest": 34}, "states_at_the_fermi_level_per_eV_per_atom_of_its_element": {"Rh 4d": 0.36, "Al 3p": 0.25}}, "ground_state": {"method": "r²SCAN", "program": "our DFT code", "energy_above_hull_meV_per_atom": 80, "magnetic_order": "none"}, "notes_on_the_results": {"notes": ["Within 1.5 eV of the Fermi level the density of states, per eV and atom and averaged over about 0.1 eV, is highest (0.55) at −1.35 eV. Within 1.5 eV of the Fermi level it is lowest (0.29) at −0.60 eV."]}, "run_times": {"this_property": ["Our DFT code, r²SCAN single point with density of states (9 atoms, 384 k-points, 2,156-point k-mesh for the density of states): 9 s on 16 vCPUs (AMD EPYC)."]}}